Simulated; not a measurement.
{"formula": "TiGeO4", "space_group": "I-4m2", "property": "lattice thermal conductivity", "of": {"temperature_K": 300}, "method": {"name": "the phonons' Boltzmann equation with three-phonon, four-phonon and isotope scattering, and wave-like tunnelling between branches, on forces from r²SCAN", "program": "The DFT code, phono3py 4.13 and FourPhonon 1.3, with our own scripts for the force constants", "known_error": "In our test of r²SCAN near 300 K on 44 crystals that are bonded in three dimensions, it lay typically 13% above single crystals' measured values and 50% above polycrystals', and one in ten was off by a factor of 2."}, "notes": ["The conductivity is a mean over directions, for the perfect lattice as it is at 0 K, whether or not that survives to this temperature.", "The force constants were fitted to the forces in 156 randomly displaced supercells, with Born charges found by perturbation theory with r²SCAN.", "The strongest bonds set the cubic forces' share, which says little of a loosely held atom.", "The carriers' medians are weighted by the heat that each mode carries, and that of the free path needn't be the product of the other two. These medians follow whichever modes still carry the heat, so more scattering can raise them.", "Branches are counted from the lowest at each wavevector.", "The phonons' mesh has 2,250 wavevectors, and a listed mode's share of the heat is that of all its equivalent wavevectors together. The modes nearest Γ also stand for the longer waves that the mesh misses, so their shares, and those of the lowest frequencies, depend on the mesh.", "Tunnelling between branches is in the conductivity, and is left out of the shares of the heat and of the medians.", "The grains' walls are taken to scatter every phonon. The values by axis within one grain include tunnelling.", "The crystal is taken as perfectly ordered, and any mixing of its elements on one kind of site, as in a solid solution, would usually lower the conductivity, and greatly if their masses differ widely.", "An element's sites are numbered in the order in which the structure lists them.", "Wavevectors q are in the reciprocal axes of the conventional cell.", "The remaining notes are on the crystal's structure and ground state.", "The gap in r²SCAN is typically 20 to 30% too narrow, by our tests."], "values": {"conductivity_W_per_m_K": 21, "conductivity_by_axis_W_per_m_K": {"a": 24, "b": 24, "c": 17}, "isotopically_pure_conductivity_W_per_m_K": 22, "conductivity_in_100_nm_grains_W_per_m_K": 12, "conductivity_by_axis_within_one_100_nm_grain_W_per_m_K": {"a": 15, "b": 15, "c": 8.0}, "frequency_below_which_heat_is_carried_in_100_nm_grains_cm-1": {"50%": 141, "90%": 338}, "percent_of_heat_by_the_lowest_three_branches_in_100_nm_grains": 71, "lattice_thermal_diffusivity_mm2_per_s": 8.0, "isochoric_heat_capacity_MJ_per_m3_K": 2.67, "heat_carriers": {"median_free_path_nm": 47, "median_speed_km_per_s": 3.8, "median_lifetime_ps": 11, "percent_of_heat_capacity_that_carries_half_the_heat": 1.5}, "frequency_below_which_heat_is_carried_cm-1": {"50%": 99, "90%": 293}, "percent_of_heat_by_frequency_cm-1": {"0 to 50": 23, "50 to 100": 28, "100 to 150": 21, "150 to 200": 9, "200 to 250": 5, "250 to 300": 5, "300 to 350": 4, "over 350": 5}, "percent_of_heat_by_branch": {"1": 36, "2": 25, "3": 22, "4": 2, "5": 3, "6": 3, "7 to 18": 10}, "modes_that_carry_the_most_heat": [{"branch": 1, "at": "q = (1/15, 0, 0)", "equivalent_wavevectors": 4, "frequency_cm-1": 23, "speed_km_per_s": 4.0, "lifetime_ps": 320, "percent_of_heat": 4.8}, {"branch": 2, "at": "q = (1/15, 0, 0)", "equivalent_wavevectors": 4, "frequency_cm-1": 23, "speed_km_per_s": 3.8, "lifetime_ps": 300, "percent_of_heat": 4.0}, {"branch": 1, "at": "q = (1/15, 0, 1/5)", "equivalent_wavevectors": 8, "frequency_cm-1": 35, "speed_km_per_s": 3.8, "lifetime_ps": 150, "percent_of_heat": 3.7}, {"branch": 3, "at": "q = (0, 0, 1/5)", "equivalent_wavevectors": 2, "frequency_cm-1": 52, "speed_km_per_s": 7.5, "lifetime_ps": 93, "percent_of_heat": 2.9}, {"branch": 3, "at": "q = (1/15, 0, 1/5)", "equivalent_wavevectors": 8, "frequency_cm-1": 72, "speed_km_per_s": 7.7, "lifetime_ps": 21, "percent_of_heat": 2.1}, {"branch": 1, "at": "q = (1/15, 1/15, 0)", "equivalent_wavevectors": 4, "frequency_cm-1": 31, "speed_km_per_s": 4.0, "lifetime_ps": 160, "percent_of_heat": 2.0}, {"branch": 1, "at": "q = (0, 0, 1/5)", "equivalent_wavevectors": 2, "frequency_cm-1": 26, "speed_km_per_s": 3.6, "lifetime_ps": 270, "percent_of_heat": 2.0}, {"branch": 2, "at": "q = (0, 0, 1/5)", "equivalent_wavevectors": 2, "frequency_cm-1": 26, "speed_km_per_s": 3.6, "lifetime_ps": 270, "percent_of_heat": 2.0}], "heat_capacity_weighted_anharmonic_linewidth_percent_of_frequency": 1.5, "cubic_forces_at_classical_thermal_displacements_percent_of_harmonic": 12, "four_phonon_percent_of_heat_carrying_phonons_scattering": 4, "tunnelling_percent_of_conductivity": 2}, "structure": {"cell": {"a": 3.702, "c": 9.611}, "sites": [["Ti", "2a", 0, 0, 0], ["Ge", "2c", 0, 0.5, 0.25], ["O", "4e", 0, 0, 0.2089], ["O", "4f", 0, 0.5, 0.0539]], "relaxed_in": "r²SCAN", "starting_structure": "a calculated one from the Alexandria database"}, "ground_state": {"method": "r²SCAN", "program": "dft", "energy_above_hull_meV_per_atom": 57, "magnetic_order": "none"}, "notes_on_the_results": {"notes": ["The conductivity would be 4% higher without four-phonon scattering, and 1% lower in the relaxation-time approximation.", "Our own correction for the longest sound waves, which phono3py's mesh samples poorly, gives 12% of the conductivity.", "By the fitted force constants, the lowest optical mode at Γ is 196 cm⁻¹, moving the atoms mostly perpendicular to c, with 42% of its kinetic energy on Ti, 38% on Ge and 20% on O (15% on O2); and the lowest mode of the waves that double the cell, at the zone-boundary point q = (0, 0, 1), is 82 cm⁻¹, moving the atoms mostly perpendicular to c, with 47% of its kinetic energy on Ge, 28% on Ti and 26% on O (15% on O1 and 11% on O2). A mode can be low because its atoms are heavy, so these shares needn't show which atom is held most loosely.", "A separate calculation of its harmonic spectrum, by frozen waves, found no imaginary mode at its own wavevectors."]}, "run_times": {"this_property": ["Drawing of randomly displaced supercells: 1 s on 4 vCPUs (AMD EPYC).", "r²SCAN single point, 160 runs: from 6 s (18 atoms, 16 k-points) to 21 s (30 atoms, 20 k-points) on 4 vCPUs (AMD EPYC), summing to 29 min.", "r²SCAN DFPT permittivity and Born charges with their ground state (6 atoms, 147 k-points, further k-points of its own for the field's response): 12 s on 4 vCPUs (AMD EPYC).", "phono3py and FourPhonon, phonon Boltzmann transport with three-phonon scattering and randomly sampled four-phonon processes, after a fit of force constants to given forces (6 atoms, 2,250 three-phonon q-points): 4.0 min on 16 vCPUs (AMD EPYC).", "Together these used 3.0 vCPU-hours."]}}